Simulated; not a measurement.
{"series": "The Σ53 (950)[001] symmetric tilt boundary in fcc crystals", "what_changes": "the crystal", "about": "These values are gathered from the members' own records, and the series may have further members that aren't given here. A pair of members is compared in the methods that have both. The methods disagree on it if two put it in opposite orders, each by more than any stated margin, and it's otherwise too close to tell if one is within that margin. Signs are counted likewise. A percentage is null where the mean size is within the margin. Agreement between methods doesn't show that they're right.", "quantities": [{"quantity": "the boundary's energy, in J/m²", "methods_and_checks": ["DFT at 0 K in the DFT code, on the lowest form that a search with potentials found, but for any that was set aside. r²SCAN relaxed it, and PBEsol and RPBE are single points, scaled to their own bulk volumes. The parted faces keep the boundary's repeat, with no larger reconstruction, and may keep part of the boundary. This sort missed its lab check, of clean boundaries in metals. The median of three of our higher-energy boundaries stood for a polycrystal. The energies were measured hot, and ours are at 0 K. Works of separation are unchecked."], "members": [{"member": "Al", "r²SCAN": 0.676, "PBEsol": 0.584, "RPBE": 0.513}, {"member": "Cu", "r²SCAN": 0.996, "PBEsol": 1.045, "RPBE": 0.806}], "agreement": {"margin": 0.02, "all methods": {"on_each_member's_sign": {"agree": 2, "disagree": 0}, "on_each_pair's_order": {"agree": 1, "disagree": 0}}, "PBEsol against r²SCAN": {"on_each_member's_sign": {"agree": 2, "disagree": 0}, "on_each_pair's_order": {"agree": 1, "disagree": 0}, "mean_difference": -0.0215, "mean_absolute_difference_as_percent_of_the_mean_size": 8.4, "mean_absolute_difference_in_changes_between_members_as_percent_of_their_mean_size": 44.1}, "RPBE against r²SCAN": {"on_each_member's_sign": {"agree": 2, "disagree": 0}, "on_each_pair's_order": {"agree": 1, "disagree": 0}, "mean_difference": -0.176, "mean_absolute_difference_as_percent_of_the_mean_size": 21.1, "mean_absolute_difference_in_changes_between_members_as_percent_of_their_mean_size": 8.4}}}, {"quantity": "the work of separation, in J/m²", "methods_and_checks": ["DFT at 0 K in the DFT code, on the lowest form that a search with potentials found, but for any that was set aside. r²SCAN relaxed it, and PBEsol and RPBE are single points, scaled to their own bulk volumes. The parted faces keep the boundary's repeat, with no larger reconstruction, and may keep part of the boundary. This sort missed its lab check, of clean boundaries in metals. The median of three of our higher-energy boundaries stood for a polycrystal. The energies were measured hot, and ours are at 0 K. Works of separation are unchecked."], "members": [{"member": "Al", "r²SCAN": 1.64, "PBEsol": 1.8, "RPBE": 1.36}, {"member": "Cu", "r²SCAN": 2.86, "PBEsol": 3.0, "RPBE": 2.0}], "agreement": {"margin": 0.04, "all methods": {"on_each_member's_sign": {"agree": 2, "disagree": 0}, "on_each_pair's_order": {"agree": 1, "disagree": 0}}, "PBEsol against r²SCAN": {"on_each_member's_sign": {"agree": 2, "disagree": 0}, "on_each_pair's_order": {"agree": 1, "disagree": 0}, "mean_difference": 0.15, "mean_absolute_difference_as_percent_of_the_mean_size": 6.7, "mean_absolute_difference_in_changes_between_members_as_percent_of_their_mean_size": 1.6}, "RPBE against r²SCAN": {"on_each_member's_sign": {"agree": 2, "disagree": 0}, "on_each_pair's_order": {"agree": 1, "disagree": 0}, "mean_difference": -0.57, "mean_absolute_difference_as_percent_of_the_mean_size": 25.3, "mean_absolute_difference_in_changes_between_members_as_percent_of_their_mean_size": 47.5}}}, {"quantity": "the excess volume, in Å³/Å²", "methods_and_checks": ["DFT at 0 K in the DFT code, on the lowest form that a search with potentials found, but for any that was set aside. r²SCAN relaxed it, and PBEsol and RPBE are single points, scaled to their own bulk volumes. The parted faces keep the boundary's repeat, with no larger reconstruction, and may keep part of the boundary. This sort missed its lab check, of clean boundaries in metals. The median of three of our higher-energy boundaries stood for a polycrystal. The energies were measured hot, and ours are at 0 K. Works of separation are unchecked."], "members": [{"member": "Al", "r²SCAN": 0.49}, {"member": "Cu", "r²SCAN": 0.31}]}]}